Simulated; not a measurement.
{"film": "amorphous In–Ga oxide (In:Ga = 1:2)", "defect": "one added H", "method": "Plane-wave PAW DFT in VASP 6.6.1, with the potentials In_d, Ga_d_GW, Zn, O and H, at 450 eV, in a periodic amorphous cell of about 72 metal atoms, made self-consistent at the one k-point (¼, ¼, ¼). Each run begins with a rough one in PBEsol, which in a charged cell gives a BRMIX warning, as it starts from neutral atoms. Every run is a single point at a structure that r²SCAN relaxed in our DFT code, in a cell that a learned potential had quenched. A defect's structure is a minimum from a search about one site. It needn't be the lowest there, nor its charge the stable one. The cell has one defect for about 100 O, and a uniform background cancels any charge. Its O are matched to the perfect film's by the least movement, which also names any vacant site, and a distance from the defect is from the nearest of that site and its H. r²SCAN and LAK are meta-GGAs, and HSE06 is a screened hybrid. A quadrupole coupling, as NMR sees it, is C_Q = eQV_zz/h, where V_zz is the largest principal value in size of the electric field gradient at the nucleus, with the atoms at rest and no spin. η is that tensor's asymmetry, from 0 to 1, and near 1 the sign of C_Q means little. Q is 2.85783 for ²H, −25.58 for ¹⁷O, 772 for ¹¹⁵In, 107 for ⁷¹Ga and 122 for ⁶⁷Zn, in mb (Pyykkö, Mol. Phys. 116, 1328, 2018), the last good to 8%. The cores are frozen, so their polarisation is left out. The atoms described are any H, any hydroxyl's O, the nearest metal to any H on metal and, where electrons are trapped, the nearby metal or pair of metals whose spheres gain most s electrons in r²SCAN. Beside an H, those must also match the metals that hold the electrons in our DFT code. If that leaves no O or no metal, the most changed one is added, which is that within 4 Å whose 1s level the defect moves most, up or down. In, Ga and Zn count as bonded to O within 2.65, 2.35 and 2.5 Å, and to H within 2.45, 2.2 and 2.25, and H to O within 1.3.", "film's_making": "The film is modelled by 8 cubic, periodic and stoichiometric cells of 180 atoms, with no surface and no hydrogen of their own. A learned potential cooled each from a melt, at 10 K/ps from 1,900 to 700 K, at no pressure. r²SCAN relaxed the cells to zero pressure, though a cube keeps a shear stress of about 1 GPa, and aged them: it put a vacancy (neutral, and +2) or a proton at each O, or a hydride beside each metal atom, relaxed, undid that and relaxed again, and kept any form that was over 0.04 eV lower with no O–O or metal–metal bond. A wider search can still find lower ones. A sputtered or ALD film isn't made so, and its structure may differ.", "known_errors": "Against PySCF's r²SCAN with all electrons in 11 small molecules, the gradients at In, Ga and Zn were on average 10 to 12% too small with the usual potentials, and 2 to 4% with semicore ones, which free the next s and p shells. With either they were about 4% too small at O, and 3% too large at H. In four cells of amorphous InGaZnO₄, semicore potentials raised In's by 10%, Ga's by 9% and Zn's by 4%. No value here is corrected for that. In five defects' cells with the usual potentials, a cutoff of 600 eV or four k-points moved an element's in r²SCAN by under 1% on average. No larger cell was tried, and no second code has repeated a film.", "lab_check": "Against seven measured couplings of Zn, Ga and O in crystalline oxides and hydroxides, r²SCAN's median miss was 20%, which misses our bar of 15%, LAK's 20% and HSE06's 18%. r²SCAN's were 20 to 26% too small at three Ga, 43% at the one Zn, and up to 17% too large at three O. With semicore potentials, which we tried afterwards, its median miss was 18%. We found none at In or H, or in a film.", "series": "Quadrupole couplings: added H atoms in amorphous In–Ga oxide (In:Ga = 1:2)", "cell": {"name": "cell 2, site 164", "atoms_with_no_defect": "In24 Ga48 O108", "side_Å": 13.1, "film's_density_g/cm³": 5.82}, "charge": "−1", "hydrogen_is": "H on metal", "atoms_within_4_Å_of_the_defect_or_described_below,_by_their_numbers_in_this_cell,_xyz_in_Å": "H 180: 0.00 0.00 0.00; In 1: -0.54 1.29 1.08; Ga 62: 0.15 -0.83 -1.75; O 157: 1.70 0.20 -1.60; O 135: 0.08 -2.38 -0.77; O 134: -2.50 1.13 0.23; O 79: 1.41 -1.54 1.96; O 99: -1.48 -0.25 -2.44; O 167: -0.64 0.06 2.80; O 144: -0.51 2.59 -1.28; Ga 69: 3.04 0.83 -0.52; O 164: 0.98 2.79 1.40; In 22: 1.68 -2.86 0.40; O 168: 3.13 0.65 1.34; Ga 26: 0.47 -1.19 3.49; In 0: -3.46 0.24 -1.42; O 174: 0.96 -1.62 -3.32; Ga 35: 1.13 3.40 -1.42; In 16: -1.14 1.86 -3.19; O 165: -1.59 3.27 1.38; Ga 68: -2.50 2.98 -0.41; O 163: 2.76 2.71 -0.78", "about_this_form": ["This form came from a search for H on metal, which usually isn't the lowest at this charge: in r²SCAN a hydroxyl beside a metal–metal bond is often lower."], "nuclei": [{"nucleus": "²H of atom 180", "is": "an H on metal", "neighbours_(and_how_many_O_each_metal_has)": "In at 1.77 Å (4 O), Ga at 1.94 Å (4 O); nearest O at 2.34 and 2.50 Å", "C_Q_MHz": {"r²SCAN": 0.076, "LAK": 0.079, "HSE06": 0.078}, "η": {"r²SCAN": 0.07, "LAK": 0.07, "HSE06": 0.07}}, {"nucleus": "¹⁷O of atom 174", "is": "the most changed O within 4 Å", "neighbours_(and_how_many_O_each_metal_has)": "Ga at 1.85 Å (5 O), Ga at 1.93 Å (4 O), In at 2.09 Å (6 O)", "from_the_defect_Å": 3.81, "in_the_perfect_film": "Ga at 1.86 Å (4 O), Ga at 1.87 Å (5 O), In at 2.09 Å (6 O)", "moved_from_there_Å": 0.16, "in_the_perfect_film_in_r²SCAN": {"C_Q_MHz": 5.86, "η": 0.33}, "C_Q_MHz": {"r²SCAN": 5.96, "LAK": 5.64, "HSE06": 6.12}, "η": {"r²SCAN": 0.36, "LAK": 0.37, "HSE06": 0.35}}, {"nucleus": "¹¹⁵In of atom 1", "is": "the nearest metal to an H on metal", "neighbours": "O at 2.12, 2.15, 2.16 and 2.26 Å; H at 1.77 Å; nearest metal Ga at 2.99 Å", "from_the_defect_Å": 1.77, "in_the_perfect_film": "O at 2.06, 2.11, 2.12, 2.14 and 2.31 Å; nearest metal Ga at 3.08 Å", "moved_from_there_Å": 0.73, "in_the_perfect_film_in_r²SCAN": {"C_Q_MHz": 309, "η": 0.62}, "C_Q_MHz": {"r²SCAN": -211, "LAK": -209, "HSE06": -220}, "η": {"r²SCAN": 0.55, "LAK": 0.55, "HSE06": 0.54}}], "other_atoms_within_4_Å": {"columns": "the atom (and its neighbours), its distance from the defect in Å, C_Q in MHz in the perfect film in r²SCAN, the same here in r²SCAN, LAK and HSE06, and η here in r²SCAN", "rows": ["Ga 62 (4 O and 1 H, was 4 O) 1.94 11.5 12.0 12.2 12.7 0.26", "O 157 (InGa2) 2.34 -5.28 4.82 -4.54 5.03 0.98", "O 135 (In2Ga) 2.50 5.19 6.11 5.61 6.37 0.30", "O 134 (In2Ga2) 2.76 -3.52 -2.09 -1.90 -2.25 0.31", "O 79 (In2Ga) 2.86 4.35 5.14 4.80 5.37 0.43", "O 99 (In3Ga) 2.87 -2.39 -2.70 -2.54 -2.80 0.68", "O 167 (In2Ga) 2.87 -4.53 5.18 4.69 5.45 0.87", "O 144 (InGa2) 2.93 5.09 4.51 4.24 4.70 0.59", "Ga 69 (4 O) 3.19 -15.5 15.3 15.5 16.1 0.84", "O 164 (In2Ga) 3.27 4.90 5.09 4.80 5.32 0.22", "In 22 (5 O) 3.34 117 141 138 147 0.76", "O 168 (InGa2) 3.47 6.43 6.51 6.11 6.73 0.43", "Ga 26 (4 O) 3.71 23.8 20.7 20.8 21.7 0.86", "In 0 (6 O, was 5 O) 3.75 323 330 326 346 0.89", "Ga 35 (4 O) 3.85 -16.3 -15.2 -15.2 -15.8 0.35", "In 16 (6 O) 3.87 197 165 162 173 0.77", "O 165 (In2Ga2) 3.89 2.40 -2.72 -2.66 -2.80 0.60", "Ga 68 (6 O) 3.91 -16.1 -20.0 -20.3 -20.6 0.74", "O 163 (Ga3) 3.94 6.68 6.74 6.41 6.91 0.21"]}, "run_times": ["r²SCAN ground state, with core levels and field gradients, in VASP, 2 runs (180 to 181 atoms): 728 to 780 s each on 16 vCPUs (AMD EPYC).", "LAK ground state, with core levels and field gradients, in VASP (181 atoms): 1,492 s on 16 vCPUs (Intel Xeon).", "HSE06 ground state, with core levels and field gradients, in VASP (181 atoms): 3,210 s on 16 vCPUs (Intel Xeon)."]}